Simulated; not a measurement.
{"material": "amorphous SiO₂/largely crystalline HfO₂ with an oxide layer of 75% Dy and 25% Sn", "family": "dipole layers between amorphous silica and largely crystalline hafnia", "design": {"dopant": "Dy", "codopant": "Sn", "share": 25}, "added_cations_1e14_per_cm2": {"Dy": 5.44, "Sn": 1.81}, "method": "Learned potentials made this structure. NEP89 quenched the two films, and PET-MAD relaxed them, and then, with every mass set to 25 u, melted the middle of the stack at 5000 K, held it at 3200 K for 4.5 ps, cooled it to 1400 K in 9 ps and then to 100 K, and relaxed it. r²SCAN in our DFT code at 500 eV (PAW, Γ point, dipole correction) then relaxed it for up to 12 steps, towards 0.12 eV/Å. Atoms tagged 0 stayed where the potentials put them, and those tagged 2 moved as one body. The undoped stacks' and crystalline oxides' values were calculated beforehand in our DFT code, with the same PAW files. A threshold shift is the vacuum step of a blank, which is the same stack with a layer of HfO₂, less this stack's. The learned potential is poor for open 4f shells, so it melted Y in place of Dy, and only the DFT relaxation tells the two apart. There Dy is trivalent, with its 4f electrons held in the core, so their levels are left out of the gap.", "check_against_measurements": "This method missed its check: for six elements, differences between mean shifts were 0.32 V off, where 0.25 was allowed and predicting no change gives 0.44. That supports a large change's direction, and not its size. The other quantities are unchecked. Measured with Dy alone, in other stacks: about −0.25 V from a 1 nm cap, of which an unknown share reached the interface (Van Elshocht et al., Journal of Vacuum Science and Technology B 27, 209, 2009). No measured shift was compared for Sn.", "limits": "There is no silicon channel, gate metal or fixed charge, and the layer was put at the interface by hand. The potentials have no explicit long-range electrostatics. PET-MAD's energies favour large dipoles more than r²SCAN's do, so it probably exaggerates differences between layers. The slab's free faces can set its gap. The melt's height is fixed by an assumed volume for each oxide, which the added thickness mostly repeats.", "note": "This is one small glass. Its step scatters from glass to glass by 0.6 to 1.2 V, depending on the layer, so only the mean of many is a prediction. A state's shares are as our DFT code divides it among the atoms, and another division would give other shares.", "caution": "Some of these results are doubtful; see the notes after them.", "zero_of_the_shifts": "The blank only adds HfO₂ to HfO₂, which should shift nothing, yet its vacuum step lies 0.26 ± 0.05 V from that of the stack with no layer, for an unknown cause. So the zero of these shifts is unsure by about that much, and those from the blank were mostly more negative than the measured ones. This layer's mean shift is negative from the blank and positive from the stack with no layer, so the calculation doesn't show which way it moves a threshold.", "threshold_shift_of_all_cells_V": {"mean": -0.245, "standard_error": 0.073, "cells": 123, "mean_from_the_stack_with_no_layer": 0.01}, "r2SCAN": {"vacuum_step_hafnia_less_silica_eV": -1.21, "slab_gap_eV": 4.138, "highest_filled_state_shares": {"O": 0.95, "Si": 0.0, "Hf": 0.05, "Dy": 0.0, "Sn": 0.0}, "lowest_empty_state_shares": {"O": 0.59, "Si": 0.05, "Hf": 0.09, "Dy": 0.03, "Sn": 0.24}, "threshold_shift_V": -0.62, "largest_force_left_eV_per_angstrom": 0.19, "dopants": {"Dy": {"effective_coordination_number": 5.1, "oxygen_bond_angstrom": 2.254, "share_of_its_oxygens_on_Si": 0.46, "share_of_its_oxygens_on_Hf": 0.58}, "Sn": {"effective_coordination_number": 5.38, "oxygen_bond_angstrom": 2.054, "share_of_its_oxygens_on_Si": 0.42, "share_of_its_oxygens_on_Hf": 0.5}}, "Si_O_Si_bridges": 40, "oxygens_on_one_Si": 16, "O_O_bonds": 0}, "structure_from_the_learned_potentials": {"cell_angstrom": [10.5, 10.5, 29.0], "elements": "O O Si O O Si O O O O Si Si O Si O O Si Si Si O Si O O O Si Si O O O O Si Si O O O O Si O O O O O Si O Si Si O Si O O O O Si O O O O O O O O Si O Si Si Si O O Si O O O O O Hf O O O O O O Hf Hf Hf Hf O Hf Hf O O O O O O O Hf O Hf O O O O O O Hf O Hf Hf O O Hf O Hf O O O O O Hf Hf Hf O O Hf O O O Hf O O O Hf Hf O O Hf O O O O Hf Hf O O Dy O Dy O Dy Dy O O O Dy Dy Sn O O O O O O O O Sn", "tags": "100111001101111001110010100101000110100000010100001100010110011111110101211221212111122111112222212112211222112221221111111122221112212212112222111111111111111111111", "positions_angstrom": [[9.714, 6.301, 15.806], [4.109, 6.675, 7.299], [1.584, 4.051, 7.822], [9.588, 8.509, 11.845], [7.597, 5.53, 10.741], [1.287, 4.507, 10.862], [2.352, 7.379, 5.546], [8.678, 5.124, 7.439], [3.792, 2.103, 9.979], [8.885, 3.569, 9.597], [1.629, 8.667, 6.266], [7.464, 2.664, 16.329], [0.802, 0.441, 14.038], [1.353, 9.173, 9.324], [3.915, 3.694, 12.181], [1.655, 8.47, 7.893], [7.398, 9.168, 8.355], [2.181, 10.041, 13.75], [9.228, 9.724, 10.753], [2.264, 5.62, 11.667], [3.836, 0.393, 6.124], [2.869, 3.189, 7.354], [4.97, 5.874, 11.192], [0.127, 3.354, 7.658], [3.825, 5.314, 12.224], [7.943, 5.652, 6.075], [7.91, 9.407, 5.255], [10.32, 9.578, 9.55], [6.96, 10.434, 7.435], [1.81, 8.083, 10.443], [5.672, 6.67, 7.719], [6.789, 10.482, 5.814], [5.194, 10.15, 5.574], [2.124, 0.091, 9.404], [2.941, 10.41, 12.342], [5.534, 3.272, 6.48], [7.607, 10.294, 15.987], [0.074, 8.82, 5.778], [6.182, 8.06, 8.415], [6.534, 6.389, 6.388], [7.602, 4.289, 5.203], [2.514, 9.981, 5.872], [3.943, 3.288, 6.125], [4.548, 10.148, 10.249], [9.007, 8.393, 5.981], [4.535, 10.32, 11.891], [3.984, 0.674, 7.73], [2.973, 6.073, 6.293], [8.116, 2.613, 7.106], [3.692, 1.853, 5.37], [10.362, 5.409, 10.772], [1.856, 4.36, 9.387], [9.042, 3.619, 7.954], [3.614, 4.779, 5.471], [7.008, 1.477, 5.17], [5.358, 9.215, 12.683], [8.846, 6.849, 5.428], [1.543, 8.508, 13.54], [8.363, 5.284, 17.888], [8.65, 8.45, 7.579], [5.913, 5.393, 8.687], [3.636, 0.624, 9.304], [8.936, 3.922, 12.411], [8.901, 4.575, 10.9], [4.701, 2.633, 11.215], [6.092, 5.095, 10.277], [1.937, 1.606, 16.852], [5.928, 3.502, 10.574], [7.038, 2.917, 5.94], [7.828, 9.533, 9.881], [1.665, 5.462, 7.044], [5.138, 1.362, 12.122], [0.423, 6.001, 23.824], [6.859, 9.92, 19.284], [2.855, 7.869, 19.635], [8.063, 7.742, 21.815], [5.343, 0.747, 22.01], [1.876, 9.646, 19.411], [8.107, 2.491, 23.769], [7.972, 1.33, 15.38], [0.418, 2.501, 23.829], [6.502, 5.682, 17.306], [10.354, 6.012, 17.667], [8.219, 4.035, 19.522], [3.675, 5.588, 15.691], [0.416, 9.504, 23.83], [6.815, 4.242, 23.397], [8.072, 7.785, 19.686], [8.376, 2.511, 17.695], [0.063, 0.766, 18.498], [1.812, 5.708, 16.428], [5.91, 2.445, 16.569], [8.063, 4.24, 21.811], [8.107, 9.487, 23.775], [5.342, 4.247, 22.007], [1.565, 7.752, 23.401], [0.092, 0.749, 22.013], [5.479, 0.842, 19.868], [2.813, 7.758, 21.814], [4.194, 2.404, 20.197], [7.801, 6.478, 13.807], [8.063, 0.739, 21.817], [5.342, 7.75, 22.009], [9.428, 2.512, 20.196], [5.284, 9.068, 18.014], [0.09, 7.752, 22.014], [4.227, 2.498, 22.296], [6.814, 7.742, 23.4], [3.739, 7.95, 17.846], [0.409, 9.294, 16.407], [1.563, 0.752, 23.404], [8.112, 5.986, 23.77], [9.478, 2.496, 22.298], [6.949, 2.102, 19.73], [5.666, 2.495, 23.824], [2.858, 9.503, 23.774], [3.974, 5.975, 13.679], [1.121, 7.245, 18.801], [4.226, 4.325, 19.326], [9.043, 5.102, 14.274], [0.204, 9.162, 18.385], [3.299, 3.632, 15.471], [8.995, 5.989, 20.18], [8.579, 0.895, 19.23], [2.814, 4.25, 21.811], [2.864, 6.002, 23.765], [2.861, 2.505, 23.772], [9.48, 5.996, 22.298], [3.884, 6.09, 20.147], [7.667, 4.11, 15.583], [4.576, 5.038, 17.432], [9.476, 9.499, 22.301], [6.812, 0.742, 23.401], [5.542, 6.697, 15.795], [5.67, 5.996, 23.821], [4.23, 5.999, 22.292], [4.446, 9.355, 20.126], [0.092, 4.247, 22.013], [6.29, 4.59, 19.148], [6.479, 7.396, 18.439], [1.568, 4.249, 23.399], [4.226, 9.499, 22.299], [5.665, 9.495, 23.827], [2.813, 0.756, 21.817], [10.057, 8.163, 14.676], [9.223, 7.759, 18.111], [10.28, 2.009, 12.79], [0.162, 4.109, 17.992], [2.167, 1.361, 19.17], [10.434, 1.007, 16.188], [2.694, 3.473, 18.415], [3.263, 10.281, 14.914], [0.038, 6.297, 13.397], [6.281, 7.925, 14.108], [4.054, 1.441, 16.056], [1.55, 3.63, 16.609], [0.072, 3.13, 15.116], [8.084, 9.214, 14.881], [4.358, 0.53, 18.168], [1.085, 3.155, 11.633], [9.292, 0.608, 11.551], [8.546, 10.343, 17.307], [6.045, 9.884, 16.264], [9.311, 9.463, 20.065], [0.778, 7.375, 11.928]]}, "structure_after_r2SCAN": {"cell_angstrom": [10.5, 10.5, 29.0], "elements": "O O Si O O Si O O O O Si Si O Si O O Si Si Si O Si O O O Si Si O O O O Si Si O O O O Si O O O O O Si O Si Si O Si O O O O Si O O O O O O O O Si O Si Si Si O O Si O O O O O Hf O O O O O O Hf Hf Hf Hf O Hf Hf O O O O O O O Hf O Hf O O O O O O Hf O Hf Hf O O Hf O Hf O O O O O Hf Hf Hf O O Hf O O O Hf O O O Hf Hf O O Hf O O O O Hf Hf O O Dy O Dy O Dy Dy O O O Dy Dy Sn O O O O O O O O Sn", "tags": "100111001101111001110010100101000110100000010100001100010110011111110101211221212111122111112222212112211222112221221111111122221112212212112222111111111111111111111", "positions_angstrom": [[9.534, 6.154, 15.588], [4.109, 6.675, 7.299], [1.584, 4.051, 7.822], [9.486, 8.423, 11.777], [7.56, 5.556, 10.692], [1.25, 4.514, 10.797], [2.352, 7.379, 5.546], [8.678, 5.124, 7.439], [3.698, 2.154, 9.942], [8.825, 3.536, 9.564], [1.629, 8.667, 6.266], [7.094, 2.562, 15.902], [0.64, 0.454, 13.855], [1.312, 9.192, 9.3], [3.83, 3.75, 12.148], [1.655, 8.47, 7.893], [7.398, 9.168, 8.355], [1.953, 9.977, 13.614], [9.166, 9.669, 10.722], [2.192, 5.646, 11.618], [3.836, 0.393, 6.124], [2.869, 3.189, 7.354], [4.936, 5.908, 11.186], [0.127, 3.354, 7.658], [3.749, 5.365, 12.187], [7.943, 5.652, 6.075], [7.91, 9.407, 5.255], [10.264, 9.529, 9.526], [6.96, 10.434, 7.435], [1.777, 8.116, 10.427], [5.672, 6.67, 7.719], [6.789, 10.482, 5.814], [5.194, 10.15, 5.574], [2.015, 0.151, 9.331], [2.744, 10.399, 12.234], [5.534, 3.272, 6.48], [7.27, 10.234, 15.458], [0.074, 8.82, 5.778], [6.182, 8.06, 8.415], [6.534, 6.389, 6.388], [7.602, 4.289, 5.203], [2.514, 9.981, 5.872], [3.943, 3.288, 6.125], [4.423, 10.188, 10.191], [9.007, 8.393, 5.981], [4.343, 10.349, 11.819], [3.984, 0.674, 7.73], [2.973, 6.073, 6.293], [8.116, 2.613, 7.106], [3.692, 1.853, 5.37], [10.321, 5.394, 10.632], [1.903, 4.404, 9.36], [9.042, 3.619, 7.954], [3.614, 4.779, 5.471], [7.008, 1.477, 5.17], [5.16, 9.224, 12.548], [8.846, 6.849, 5.428], [1.335, 8.446, 13.433], [8.03, 5.136, 17.446], [8.65, 8.45, 7.579], [5.913, 5.393, 8.687], [3.536, 0.677, 9.265], [8.848, 3.876, 12.262], [8.852, 4.59, 10.806], [4.596, 2.667, 11.193], [6.049, 5.102, 10.274], [1.521, 1.563, 16.489], [5.86, 3.516, 10.59], [7.038, 2.917, 5.94], [7.767, 9.508, 9.882], [1.665, 5.462, 7.044], [4.944, 1.382, 12.117], [0.024, 5.781, 23.323], [6.471, 9.607, 18.722], [2.536, 7.707, 19.16], [7.665, 7.522, 21.314], [4.944, 0.527, 21.509], [1.601, 9.526, 18.862], [7.709, 2.271, 23.268], [7.602, 1.287, 14.907], [0.019, 2.281, 23.328], [6.209, 5.495, 16.871], [10.0, 5.876, 17.508], [7.93, 3.829, 19.028], [3.228, 5.829, 15.614], [0.017, 9.284, 23.329], [6.417, 4.022, 22.896], [7.663, 7.656, 19.209], [8.054, 2.399, 17.229], [-0.325, 0.606, 18.095], [1.414, 5.686, 16.399], [5.548, 2.361, 16.202], [7.665, 4.02, 21.31], [7.709, 9.267, 23.274], [4.944, 4.027, 21.506], [1.167, 7.532, 22.9], [-0.306, 0.529, 21.512], [5.054, 0.511, 19.308], [2.414, 7.538, 21.313], [3.84, 2.146, 19.704], [7.676, 6.431, 13.697], [7.664, 0.519, 21.316], [4.944, 7.53, 21.508], [9.038, 2.272, 19.728], [4.958, 8.692, 17.265], [-0.308, 7.532, 21.513], [3.829, 2.278, 21.795], [6.415, 7.522, 22.898], [3.285, 7.63, 17.262], [0.049, 9.23, 16.031], [1.165, 0.532, 22.903], [7.714, 5.766, 23.269], [9.08, 2.276, 21.797], [6.53, 1.804, 19.183], [5.268, 2.275, 23.323], [2.46, 9.283, 23.273], [3.893, 6.101, 13.609], [0.694, 7.165, 18.582], [3.96, 4.108, 18.918], [8.888, 4.955, 14.124], [-0.142, 9.034, 17.982], [2.828, 3.83, 15.145], [8.726, 5.798, 19.661], [8.146, 0.674, 18.766], [2.415, 4.03, 21.31], [2.465, 5.782, 23.264], [2.462, 2.285, 23.271], [9.082, 5.776, 21.796], [3.538, 5.889, 19.656], [7.265, 4.041, 15.205], [4.269, 4.947, 17.034], [9.078, 9.279, 21.8], [6.414, 0.522, 22.9], [5.28, 6.974, 15.711], [5.271, 5.776, 23.32], [3.832, 5.779, 21.791], [4.05, 9.116, 19.659], [-0.306, 4.027, 21.512], [6.0, 4.35, 18.656], [6.054, 7.136, 18.123], [1.17, 4.029, 22.898], [3.828, 9.279, 21.798], [5.267, 9.275, 23.326], [2.415, 0.536, 21.316], [9.683, 8.002, 14.39], [8.827, 7.656, 17.65], [10.19, 2.032, 12.624], [-0.195, 3.937, 17.77], [1.725, 1.239, 18.787], [10.038, 0.934, 15.862], [2.425, 3.315, 17.994], [3.024, 10.142, 14.788], [-0.103, 6.165, 13.206], [6.028, 7.785, 13.799], [3.646, 1.457, 15.738], [1.186, 3.606, 16.311], [-0.332, 3.158, 14.811], [7.825, 9.178, 14.383], [4.023, 0.239, 17.608], [1.054, 3.141, 11.514], [9.226, 0.554, 11.489], [8.152, 10.268, 16.82], [5.744, 9.741, 15.695], [8.92, 9.306, 19.616], [0.693, 7.324, 11.829]]}, "notes_on_the_results": {"known_limit": "Where our DFT code holds a lanthanide's 4f shell in the core, it uses pslibrary's PAW files with an added f projector. That projector was set by agreement with VASP, so a repeat in VASP isn't wholly independent. "}, "run_times": ["melt and quench of 2 cells with the learned potential PET-MAD, 64 runs (165 atoms): 2,145 to 5,283 s each on 4 vCPUs (AMD EPYC, Intel Xeon).", "r²SCAN relaxation in our DFT code, 126 runs (165 atoms): 118 to 1,327 s each on 16 vCPUs (AMD EPYC, Intel Xeon).", "HSE06 single point in our DFT code, 4 runs (165 atoms): 868 to 1,175 s each on 16 vCPUs (AMD EPYC, Intel Xeon)."]}